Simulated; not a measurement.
{"formula": "ZnAs2", "space_group": "P2_1/c", "property": "relaxed structure and ground state", "method": {"name": "r²SCAN-L", "program": "VASP 6.6.1", "in_general": "The crystal is relaxed with density functional theory in VASP, a plane-wave PAW code, using r²SCAN-L, a meta-GGA functional that takes the density's Laplacian in place of the orbitals' kinetic energy, with spin. DFT starts from a learned potential's guess (PET-MAD or PET-OMat) where that lies near the starting structure, and from the starting structure too where the guess goes far. A few collinear magnetic orders are tried wherever a moment survives, and the relaxation keeps the starting symmetry unless such an order lowers it. All this is at 0 K, for perfectly ordered crystals, without zero-point energy, spin–orbit coupling, a Hubbard U or long-range dispersion forces. VASP gives the energies, forces and stresses, and our own optimiser moves the atoms and the cell, with the stress corrected for the finite cutoff. With moments it converges badly in VASP at these settings. In our tests on 16 small magnets a tenth of its runs failed, and only four crystals had a result after four or more hours on 16 CPUs. Four elements that it doesn't take here converged in it to energies that seem too low by over 0.1 eV per atom, and a compound could do the same.", "caveats": ["In our tests this functional took one or more elements, which it isn't run on, to energies that seem too low by over 0.1 eV per atom. A compound could do the same."]}, "values": {"volume_Å3_per_atom": 23.77, "density_g_per_cm3": 5.01, "formation_energy_eV_per_atom": -0.193, "band_gap_eV": 0.41, "least_direct_gap_eV": 0.41, "magnetic_order": "none"}, "structure": {"cell": {"a": 9.337, "b": 7.746, "c": 8.078, "beta": 102.49}, "sites": [["Zn", "4e", 0.0809, 0.2489, 0.3947], ["Zn", "4e", 0.3889, 0.6008, 0.2225], ["As", "4e", 0.0672, 0.7455, 0.8921], ["As", "4e", 0.2384, 0.5117, 0.4323], ["As", "4e", 0.2433, 0.5086, 0.9363], ["As", "4e", 0.3855, 0.576, 0.7193]], "relaxed_in": "r²SCAN-L", "starting_structure": "a measured one from the Crystallography Open Database", "before_relaxation": {"space_group": "P2_1/c", "cell": {"a": 9.287, "b": 7.691, "c": 8.01, "beta": 102.28}, "sites": [["Zn", "4e", 0.0809, 0.2479, 0.3957], ["Zn", "4e", 0.3925, 0.5963, 0.2207], ["As", "4e", 0.0691, 0.7468, 0.8919], ["As", "4e", 0.2401, 0.513, 0.4345], ["As", "4e", 0.2414, 0.5082, 0.9368], ["As", "4e", 0.3803, 0.5776, 0.7226]]}}, "measured": ["Measured at an unlisted temperature: a = 9.287 Å, b = 7.691 Å, c = 8.010 Å and β = 102.28° (Fleet, Acta Crystallographica B 30, 122, 1974; COD 2106677). The relaxed volume is 2.0% larger. In the measured cell, the relaxed fractional coordinates put every atom within 0.07 Å of its measured place."], "notes_on_the_results": {"notes": ["Relaxed ZnAs₂: space group P2_1/c, 24 atoms in the primitive cell, 23.77 Å³ per atom, 5.01 g/cm³", "Neighbours: Zn1 has 4 As (2 at 2.43, 1 at 2.48 and 1 at 2.49 Å) [ZnAs₄ tetrahedron]. Zn2 has 4 As (1 at 2.47, 1 at 2.50 and 2 at 2.52 Å) [ZnAs₄ tetrahedron, angles 106 to 124°]. As1 has 2 Zn at 2.43 Å and 2 As at 2.44 Å. As2 has 2 As at 2.44 and 2.48 Å and 2 Zn at 2.49 and 2.52 Å. As3 has 2 As at 2.44 and 2.47 Å and 2 Zn at 2.48 and 2.52 Å. As4 has 2 Zn at 2.47 and 2.50 Å and 2 As at 2.47 and 2.48 Å.", "Formation energy: −0.193 eV per atom, from hcp Zn (space group P6_3/mmc) and grey As (space group R-3m).", "Magnetism: no moments survive from a start with parallel spins.", "Band gap (r²SCAN-L): 0.41 eV, direct, at Γ."]}, "run_times": {"this_calculation": ["The learned potential PET-MAD, first guess at the structure, which DFT may not use (24 atoms): 23 s on 4 vCPUs (AMD EPYC).", "VASP, r²SCAN-L single point, 3 runs (24 atoms): from 12 min (12 k-points, spin-polarised, light settings) to 36 min (48 k-points) on 16 vCPUs (AMD EPYC), summing to 84 min.", "The learned potential PET-OMat, finite-difference Hessian to precondition DFT's relaxation, 3 runs (24 atoms): 9 to 14 s each on 4 vCPUs (AMD EPYC), summing to 36 s.", "VASP, r²SCAN-L relaxation, unconverged (24 atoms, 3×3×3 k-mesh, 26 steps): 4.8 h on 32 vCPUs (AMD EPYC).", "VASP, r²SCAN-L relaxation, 2 runs (24 atoms): 64 min (3×3×3 k-mesh, 9 steps) and 2.7 h (40 k-points, 11 steps) on 32 vCPUs (AMD EPYC).", "VASP, r²SCAN-L single point with band energies (24 atoms, 40 k-points, bands at 104 k-points): 29 min on 32 vCPUs (AMD EPYC).", "Together these used 311 vCPU-hours."]}}